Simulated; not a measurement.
{"formula": "CuAlCl4", "space_group": "P-42c", "property": "orbital make-up of the electronic states", "method": {"name": "r²SCAN, with Löwdin's projections of the states", "program": "our DFT code", "known_error": "In our tests on 61 crystals, our DFT code and VASP agreed within 0.05 eV on a centre and 1 point on a share nine times in ten, but another choice of orbitals often changes a share by 10 to 60% of itself, and typically moves a centre by 0.1 eV, or by 0.3 for an early metal's d and 0.7 for a metal's p."}, "notes": ["Our DFT code projects the states on free atoms' orbitals, made orthogonal by Löwdin's method, and our own script averages over energy, so counts and shares are approximate.", "A shell's centre is the mean energy of the middle 80% of its filled states, over all its element's atoms, and its marks are the means around their 10% and 90% points. Its count includes its share of the bonds, so a formally empty shell has one too.", "Energies are from the valence-band top, and states are counted down to −12 eV, or −17 for Al 3p and Cl 3p. A shell may have gaps between its marks, so its centre is a mean and needn't be a level. Weight in a distant band can pull a mark far out, and the centre too.", "The shares of the highest filled and the lowest empty state are means over any states that are degenerate with them. Those within 0.3 eV can differ, since a flatter band nearby can outweigh that state.", "The remaining notes are on the crystal's structure and ground state.", "r²SCAN puts Cu's and Ag's filled d levels too high, so such a compound's gap is typically 1 to 2 eV too narrow, and can close."], "caution": "Some of these results are doubtful; see the notes after them.", "values": {"filled_shells": {"Cu 3d": {"electrons_per_atom": 9.9, "centre_eV": -0.39, "lower_mark_eV": -2.2, "upper_mark_eV": -0.1}, "Al 3p": {"electrons_per_atom": 1.5, "centre_eV": null, "lower_mark_eV": null, "upper_mark_eV": -3.9}, "Cl 3p": {"electrons_per_atom": 5.5, "centre_eV": -4.12, "lower_mark_eV": -5.9, "upper_mark_eV": -2.7}}, "shares_within_0.3_eV_of_the_valence_band_top_percent": {"Cu 3d": 85, "Cl 3p": 13, "Al 3p": 1, "the rest": 2}, "shares_within_0.3_eV_of_the_conduction_band_bottom_percent": {"Cl 3p": 11, "Al 3p": 1, "the rest": 87}, "shares_of_the_highest_filled_state_percent": {"Cu 3d": 80, "Cl 3p": 18, "the rest": 2}, "shares_of_the_lowest_empty_state_percent": {"Cl 3p": 10, "the rest": 90}}, "structure": {"cell": {"a": 5.432, "c": 10.016}, "sites": [["Cu", "2e", 0, 0, 0], ["Al", "2b", 0.5, 0, 0.25], ["Cl", "8n", 0.2329, 0.2711, 0.6278]], "relaxed_in": "r²SCAN", "starting_structure": "a calculated one from the Materials Project"}, "ground_state": {"method": "r²SCAN", "program": "our DFT code", "energy_above_hull_meV_per_atom": 0, "magnetic_order": "none"}, "notes_on_the_results": {"notes": ["Part of Al 3p lies far down, among the s bands, which pull its lower mark down to −16.4 eV, and can pull its centre too, which comes out at −9.60 eV, so neither is given as a value.", "The rest of the states lies in shells that aren't named, such as most elements' outer s, or in no orbital, as between the atoms. At the conduction-band bottom it is so large that the named shells are a poor description. Most metals' empty p shells aren't projected on, so their neighbours' counts and shares take in part of that weight."]}, "run_times": {"this_property": ["Our DFT code, r²SCAN single point with density of states (12 atoms, 75 k-points, 600-point k-mesh for the density of states): 19 s on 16 vCPUs (AMD EPYC)."]}}